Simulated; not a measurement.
{"formula": "SrZn2", "space_group": "P6_3/mmc", "property": "electric field gradients and quadrupole couplings", "method": {"name": "r²SCAN", "program": "dft", "known_error": "In our tests on 74 crystals, 83 quadrupole couplings of various elements lay typically 10% from the measured ones, and within 25% four times in five, though small ones can be far off."}, "notes": ["The gradients are for atoms at rest. Vzz is the tensor's principal value of largest size. A coupling is the size of eQVzz/h, for the isotope's tabulated quadrupole moment Q (Stone, IAEA, INDC(NDS)-0833, 2021). A site's number counts its element's sites in the structure's order."], "caution": "Some of these results are doubtful; see the notes after them.", "structure": {"cell": {"a": 5.877, "c": 8.92}, "sites": [["Sr", "4f", "1/3", "2/3", 0.0512], ["Zn", "2a", 0, 0, 0], ["Zn", "6h", 0.8471, 0.6942, 0.25]], "relaxed_in": "r²SCAN", "starting_structure": "a calculated one from the Open Quantum Materials Database"}, "values": {"sites": {"Sr": {"Vzz_1e21_V_per_m2": 1.26, "asymmetry": 0.0, "isotope": "87Sr", "quadrupole_coupling_size_MHz": 9.27, "highest_NQR_line_MHz": 1.55}, "Zn1": {"Vzz_1e21_V_per_m2": -1.22, "asymmetry": 0.0, "Vzz_axis": "along c", "isotope": "67Zn", "quadrupole_coupling_size_MHz": 3.59, "highest_NQR_line_MHz": 1.08}, "Zn2": {"Vzz_1e21_V_per_m2": -1.45, "asymmetry": 0.23, "Vzz_axis": "along c", "isotope": "67Zn", "quadrupole_coupling_size_MHz": 4.27, "highest_NQR_line_MHz": 1.27}}}, "ground_state": {"method": "r²SCAN", "program": "dft", "energy_above_hull_meV_per_atom": 48, "magnetic_order": "none"}, "notes_on_the_results": {"notes": ["At Zn1, a coarser mesh of k-points changes the gradient by 14%.", "At Zn2, a coarser mesh of k-points changes the gradient by 8%.", "At Sr, a coarser mesh of k-points may change the gradient by up to a quarter, or by 0.04 × 10²¹ V/m² where it is small.", "The remaining notes are on the crystal's structure and ground state.", "The crystal lies 48 meV per atom above another structure of this formula, a measured one (COD 2310343) in space group Imma."]}, "run_times": {"this_property": ["r²SCAN single point with electric field gradients (12 atoms, 847 k-points): 9 s on 16 vCPUs (AMD EPYC).", "r²SCAN single point with electric field gradients (12 atoms, 486 k-points): 20 s on 4 vCPUs (AMD EPYC).", "Together these used 3.7 vCPU-minutes."]}}